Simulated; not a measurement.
{"formula": "Sr2PdAu7", "space_group": "P-4m2", "property": "plasma frequency and Fermi velocity", "method": {"name": "r²SCAN", "program": "The DFT code and BoltzTraP2 26.3.1", "known_error": "In our tests on 28 metals, its plasma frequencies missed the measured ones by 13% in the median and were mostly too high, most of all in the magnets Fe and FeSn, at 1.7 and 2.6 times the measured."}, "notes": ["BoltzTraP2 interpolated the bands from 234 irreducible k-points. The sums over the Fermi surface are at 300 K, without spin–orbit coupling. The plasma frequency is Drude's, unscreened. All electrons are taken to have one mean free path λ, which isn't calculated. Correlations that make electrons heavier are left out."], "structure": {"cell": {"a": 4.148, "c": 12.796}, "sites": [["Sr", "2g", 0, 0.5, 0.2412], ["Pd", "1a", 0, 0, 0], ["Au", "1b", 0.5, 0.5, 0], ["Au", "1c", 0.5, 0.5, 0.5], ["Au", "1d", 0, 0, 0.5], ["Au", "2g", 0, 0.5, 0.6489], ["Au", "2g", 0, 0.5, 0.857]], "relaxed_in": "r²SCAN", "starting_structure": "a calculated one from the Alexandria database"}, "values": {"plasma_frequency_eV": 3.99, "rms_fermi_velocity_1e5_m_per_s": 7.78, "resistivity_times_mean_free_path_1e-16_ohm_m2": 26.5, "lowest_plasma_frequency_eV": 3.93, "highest_plasma_frequency_eV": 4.12, "resistivity_times_mean_free_path_along_best_axis_1e-16_ohm_m2": 24.4, "resistivity_times_mean_free_path_along_worst_axis_1e-16_ohm_m2": 27.7}, "ground_state": {"method": "r²SCAN", "program": "dft", "energy_above_hull_meV_per_atom": 65, "magnetic_order": "none"}, "notes_on_the_results": {"notes": ["The plasma frequency is 3.93 eV in the ab plane and 4.12 along c, with a root mean square of 3.99. On their own k-mesh, these sums have 0.22 states per eV and atom at the Fermi level.", "The resistivity times λ is 27.7 × 10⁻¹⁶ Ω m² in the ab plane and 24.4 along c, with a harmonic mean of 26.5."]}, "run_times": {"this_property": ["r²SCAN single point with band energies (10 atoms, 196 k-points, bands at 45 k-points): 34 s on 4 vCPUs (Intel Xeon).", "r²SCAN single point with band energies, 4 runs (10 atoms, 196 k-points): from 11 s (bands at 105 k-points) to 85 s (bands at 320 k-points) on 16 vCPUs, summing to 3.3 min.", "BoltzTraP2, band interpolation and Boltzmann transport, 3 runs (10 atoms, 5 bands): from 7 s (234 irreducible k-points) to 8 s (105 irreducible k-points) on 4 vCPUs (Intel Xeon), summing to 23 s.", "Together these used 56 vCPU-minutes."]}}